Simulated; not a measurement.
{"formula": "BaBiO3", "space_group": "C2/m", "property": "self-trapping of a carrier as a small polaron", "of": {"carrier": "hole"}, "method": {"name": "r²SCAN supercell at one k-point, searched from several distortions in PBEsol, with the carrier's self-interaction avoided by taking its energy from an orbital of the distorted, neutral cell and its forces from a run with a twentieth of it, and corrected for the cell's size", "program": "VASP 6.6.1, with our DFT code for the permittivities, and pydefect 0.10.1 for the correction", "known_error": "In 34 cases in oxides and halides, of which only three were free holes, it agreed with measurement on whether a carrier traps itself."}, "notes": ["The values leave out spin–orbit coupling."], "caution": "Some of these results are doubtful; see the notes after them.", "structure": {"cell": {"a": 10.641, "b": 6.15, "c": 6.207, "beta": 125.33}, "sites": [["Ba", "4i", 0.2489, 0, 0.7425], ["Bi", "2a", 0, 0, 0], ["Bi", "2d", 0, 0.5, 0.5], ["O", "4i", 0.2606, 0, 0.1886], ["O", "8j", 0.0396, 0.2577, 0.3011]], "relaxed_in": "r²SCAN", "starting_structure": "a measured one from the Crystallography Open Database"}, "values": {"trapping_energy_eV": null}, "ground_state": {"method": "r²SCAN", "program": "our DFT code", "energy_above_hull_meV_per_atom": 0, "magnetic_order": "none"}, "notes_on_the_results": {"notes": ["The supercell has 60 atoms, and its images lie 10.6 Å apart. In that cell, at one mean-value k-point, away from Γ, VASP relaxed four starting distortions with PBEsol, in which none gave a state that counts as trapped, and then the likeliest of them with r²SCAN. In r²SCAN, at that k-point, the undistorted cell's highest filled orbital is 68% on O and 32% on Bi, counting only what lies within spheres about the atoms. The hole's level is the energy of the highest filled orbital of the distorted, neutral cell.", "Self-trapping energy: not settled, since from one starting structure its level reached the other band edge, which a semilocal gap puts too near, and the method can't follow it there.", "No starting structure that finished left the hole localised.", "The remaining notes are on the crystal's structure and ground state.", "In r²SCAN, a gap as narrow as this crystal's is often half the real one, or less."]}, "run_times": {"this_property": ["Our DFT code, r²SCAN single point, 2 runs (10 atoms): 8 s (60 k-points) and 32 s (6×6×6 k-mesh) on 4 vCPUs (Intel Xeon).", "Our DFT code, r²SCAN DFPT Γ-point phonons, permittivity and Born charges with their ground state (10 atoms, 5×5×5 k-mesh, 7×7×7 k-mesh for the density and further k-points of its own for the field's response): 50 s on 16 vCPUs (AMD EPYC)."]}}